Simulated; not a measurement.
{"formula": "GdCuO3", "space_group": "Pnma", "property": "electric field gradients and quadrupole couplings", "method": {"name": "r²SCAN", "program": "dft", "known_error": "In our tests on 74 crystals, none a known magnet or with a U, 83 quadrupole couplings lay typically 10% from the measured ones, but small ones can be far off, and in four salts with nearly degenerate d orbitals Fe's Mössbauer splittings were mostly 1.6 to 3 times too large."}, "notes": ["The gradients are for atoms at rest. Vzz is the tensor's principal value of largest size. A coupling is the size of eQVzz/h, for the isotope's tabulated quadrupole moment Q (Stone, IAEA, INDC(NDS)-0833, 2021). A site's number counts its element's sites in the structure's order.", "Spin–orbit coupling is left out, which can move the gradients at and beside Gd. In our tests it moved some heavy elements' by next to nothing, and Bi's in Bi₂Se₃ by over half.", "The gradient at Gd is less sure than the known error says: in our tests on three metals, Gd's was 0.4 to 1.6 times the measured one.", "The gradients are those of the magnetic state, whose order, uneven filling of the orbitals or slight distortion can give a site a gradient or an asymmetry that the structure's symmetry forbids. Where it makes a site's atoms differ, the largest is given. An NQR line leaves out the hyperfine field of that order, which would split it.", "The remaining notes are on the crystal's structure and ground state.", "r²SCAN can choose the wrong magnetic order, or give one to a crystal that really has none."], "caution": "The crystal's structure or ground state is in some doubt; see the notes after the results.", "values": {"sites": {"Gd": {"Vzz_1e21_V_per_m2": 9.08, "asymmetry": 0.53, "isotope": "155Gd", "quadrupole_coupling_size_MHz": 279, "highest_NQR_line_MHz": 146}, "Cu": {"Vzz_1e21_V_per_m2": -13.9, "asymmetry": 0.08, "Vzz_axis": "at 86° to its shortest bond (to O)", "isotope": "63Cu", "quadrupole_coupling_size_MHz": 74.2, "highest_NQR_line_MHz": 37.1}, "O1": {"Vzz_1e21_V_per_m2": 11.9, "asymmetry": 0.74, "isotope": "17O", "quadrupole_coupling_size_MHz": 7.36, "highest_NQR_line_MHz": 2.03}, "O2": {"Vzz_1e21_V_per_m2": 12.0, "asymmetry": 0.22, "isotope": "17O", "quadrupole_coupling_size_MHz": 7.41, "highest_NQR_line_MHz": 2.2}}}, "structure": {"cell": {"a": 6.292, "b": 7.027, "c": 5.253}, "sites": [["Gd", "4c", 0.1034, 0.25, 0.4747], ["Cu", "4a", 0, 0, 0], ["O", "4c", 0.4608, 0.25, 0.6132], ["O", "8d", 0.1554, 0.5476, 0.7113]], "relaxed_in": "r²SCAN", "starting_structure": "a calculated one from the Open Quantum Materials Database"}, "ground_state": {"method": "r²SCAN", "program": "dft", "energy_above_hull_meV_per_atom": 28, "magnetic_order": "antiferromagnetic", "kind_of_order_is_decided_in_this_method": false}, "notes_on_the_results": {"notes": ["Among the atoms of Cu, Vzz lies along 4 different directions.", "By Löwdin's projections, Cu's d orbitals hold 9.16 electrons, and dxy + dx²−y² − (dxz + dyz)/2 − dz² is −0.63, with z along the axis of Vzz. These counts move charge from anions to cations, so they compare only between sites with like neighbours, and to about 0.03 electron. A positive imbalance makes Vzz more positive, but uneven p orbitals, which aren't counted, often outweigh it.", "The remaining notes are on the crystal's structure and ground state.", "Learned potentials relaxed some other structures of this formula and put them higher, and DFT didn't calculate them, so one may still be lower.", "The magnetic order is undecided, since the lowest states are too close to rank with confidence.", "In r²SCAN, a gap as narrow as this crystal's is often half the real one, or less."]}, "run_times": {"this_property": ["r²SCAN single point with electric field gradients (20 atoms, 160 k-points, spin-polarised): 58 s on 16 vCPUs (AMD EPYC).", "r²SCAN single point (20 atoms, 160 k-points, spin-polarised): 56 s on 16 vCPUs (AMD EPYC).", "Together these used 30 vCPU-minutes."]}}